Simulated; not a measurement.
{"property": "binding of a point defect to a dislocation", "host": "BP", "host_structure": "zinc-blende", "dislocation": "30° Shockley partial", "burgers_vector": "1/6⟨112⟩, 1.85 Å long", "line": "⟨110⟩", "glide_plane": "{111}", "core": "P core", "form": "glide set, with its core atoms paired along the line", "defect": "Al in place of B", "series": ["Substitutes for B, and its vacancy, at the 30° Shockley partial (P core) in BP, by defect", "Al in place of B at the dislocations of BP, by dislocation"], "definition": "The defect's energy in the perfect crystal less that at its best place found at the core, each over the same cell without it, so that a positive value means attraction. The defect is defined by the atoms added and removed, and may take any shape. The main value has the Fermi level at the middle of each method's own gap, and on each side the charge that HSE06 makes stable there, among those found. The cores' own bands keep their filling.", "cell": "A periodic cell of 576 atoms, 12.8 Å long along the line, has two straight dislocations of opposite sign, joined by a ribbon of intrinsic stacking fault. Each lies 15 Å from the nearest other, and the cell was strained to cancel its mean stress, except along the line. The two cores are chemically unlike, and can carry opposite charges, which shifts each one's electrostatic potential. One dislocation takes the defect.", "method": "Plane-wave PAW DFT in our DFT code, at 0 K, with no vibrations or spin–orbit coupling. Every run has a cutoff of 330 eV (the middle of its fade, and below the program's default for many elements) and Gaussian smearing of 0.01 eV. r²SCAN relaxed the structures, at its own lattice. The values in HSE06 and a dielectric-dependent r²SCAN hybrid (11.4% exact exchange, which is 1/ε∞ in r²SCAN) are single points on those. Each supercell's energy follows our DFT code's search for lower electronic states, magnetic ones included. The reference is a perfect supercell of 576 atoms with the same length along the line. Forces are under 0.02 eV/Å, at the k-point (¼, ¼, ¼). Charged cells have Kumagai and Oba's correction, with r²SCAN's static permittivity (a mean of 8.8), and the two cells are aligned by the potential at the atoms farthest from the cores. A charge counts only where our own test finds its carriers bound to the defect, and not spread through the cell or along a core. A carrier that only a hybrid's own relaxation would trap is missed.", "search": "At the core the learned potential PET-MAD made 68 relaxations, from unlike sites and from random leaps. At each charge of the main search another learned potential relaxed 47 starts. DFT relaxed 24 structures: the lowest of those and some sites picked for their strain or bonding, and at other charges its own lowest and some with a bond opened. The perfect crystal was searched likewise, with 3 in DFT.", "known_errors": "This kind of calculation missed its small check against measurements. In Si, r²SCAN binds neutral O 44% and neutral B 90% more strongly than measured, and neutral Au 53% more weakly, though measurements average over sites. A weaker check of sites, mostly against images of nitride alloys, passed with 9 of 10: in eight cases in GaN, AlN and diamond (four from one experiment) r²SCAN puts the solute on the observed side of the core, as its size alone would, and in GaN it picks the dislocation that gathers more Al, but not the one that gathers more Mg. Binding energies in other hosts, and the charge levels, are unchecked. In 15 repeats, a cell with 1.8 times the atoms changed r²SCAN's binding by 0.025 eV (3%) on average, and by up to 0.08 eV (20%) for a charged dopant in GaAs. In 5, a longer line changed it by 0.016 eV (1%) on average. In 29 random cases, two searches from different seeds, one twice as wide and neither with exchanges of atoms, gave main values within 0.05 eV in 25. For a vacancy and an interstitial in SiC they differed by 0.6 and 0.7 eV (19 and 66%). In 6 cases the energy at some charge differed by over 0.1 eV, so the other charges and the levels are less sure. On 67 bindings in 14 semiconductors, r²SCAN in VASP differed by 0.024 eV (2%) on average, and at most by 0.18 eV (43%), for Cu in InP. That leaves out five in which VASP ended in another spin state, and those in which it gave no value. In 58 tests of r²SCAN, PBEsol and RPBE on small cells, these settings gave forces within 0.5% of those at 600 eV with the default cores.", "charge": {"at_the_core": 0, "in_the_perfect_crystal": 0}, "binding_energy_eV": {"r²SCAN": 1.04, "HSE06": 1.06, "dielectric-dependent r²SCAN hybrid": 1.06}, "by_charge": {"+2": {"r²SCAN at the core": "leaves holes in a band", "r²SCAN in the perfect crystal": "leaves holes in a band"}, "0": {"r²SCAN at the core": "4 P at 2.20–2.28 Å, 0.0 μB", "r²SCAN in the perfect crystal": "4 P at 2.21 Å, 0.0 μB", "binding_eV": {"r²SCAN": 1.04, "HSE06": 1.06}}, "−1": {"r²SCAN at the core": "5 P at 2.21–2.69 Å, 1.0 μB", "r²SCAN in the perfect crystal": "not calculated"}, "−2": {"r²SCAN at the core": "5 P at 2.22–2.61 Å, 0.0 μB", "r²SCAN in the perfect crystal": "leaves electrons in a band"}}, "charge_levels": {"about": "Transitions between the charges that count, in eV above the perfect crystal's valence edge, so with no shallow, hydrogen-like ones. HSE06 has only the charges that r²SCAN makes stable, or nearly so, in or near its gap, at the core or in the crystal. The core's are given only within the window in which the clean core stays neutral, as judged by the clean array's bands and by opening a bond to trap two carriers.", "r²SCAN": {"crystal's_gap": 1.42, "in_the_perfect_crystal": "none found", "window": [0.15, 1.15], "at_the_core": {"0/−2": 1.07}, "binding_eV_with_the_Fermi_level_at_the_window's_ends": [1.04]}, "HSE06": {"crystal's_gap": 1.96, "in_the_perfect_crystal": "none found", "window": [0.16, 1.68], "at_the_core": {"0/−2": 1.43}, "binding_eV_with_the_Fermi_level_at_the_window's_ends": [1.06, 1.55]}}, "by_place": {"about": "r²SCAN's binding at each unlike place that it relaxed, with the charge 0 there and in the perfect crystal.", "columns": ["x from the core's middle (Å)", "y", "the clean site's volume (% over the crystal's)", "nearest atoms", "binding (eV)"], "rows": [[0.4, 2.5, 7.0, "4 P at 2.20–2.28 Å", 1.04], [0.4, 2.5, 5.9, "4 P at 2.20–2.28 Å", 1.03], [-1.7, 0.0, -0.1, "4 P at 2.22–2.26 Å", 0.77], [-1.7, 0.0, 7.5, "4 P at 2.22–2.26 Å", 0.76], [1.5, 0.0, 7.2, "4 P at 2.22–2.26 Å", 0.7], [-2.4, 2.6, 0.9, "4 P at 2.23–2.25 Å", 0.69], [-1.9, 0.1, -0.1, "4 P at 2.20–2.22 Å", 0.12], [-6.5, -7.9, 0.0, "4 P at 2.21 Å", 0.0, "between the dislocations"], [0.9, -5.5, -3.3, "4 P at 2.18–2.20 Å", -0.61]]}, "structures_in_r²SCAN": {"about": "Of the main states. Atoms are given in Å from the guest, with z along the line, and at the core y normal to {111}. The crystal's nearest neighbours are 1.96 Å apart. A Löwdin charge depends on its basis, and suits only a comparison of the two places.", "clean_core": {"period_ang": 6.42, "in_6.42_ang_of_line": {"rings_of_3_4_5_or_7_atoms": {"5": 3}, "atoms_without_their_four_usual_neighbours": {"P bonded to 3 B and 1 P": 2}}, "shortest_and_longest_bonds_ang": {"B–P": [1.9, 2.08], "P–P": [2.35, 2.35]}, "least_and_greatest_bond_angle_deg": [92, 123]}, "at_the_core": {"ang_from_the_core's_middle": 2.5, "side": "away from the extra half-plane (stretched)", "clean_site's_Voronoi_volume_percent_over_the_crystal's": 7.0, "clean_site's_neighbours": {"P": 4}, "electron's_potential_energy_at_the_clean_site_over_the_far_atoms'_eV": -0.64, "nearest_atoms": "4 P at 2.20–2.28 Å", "ang_off_its_site": 0.1, "host_atoms_that_moved_over_0.3_bonds": 0, "Lowdin_charge_e": 0.34, "moment_added_to_the_cell_muB": 0.0, "atoms": ["Al 0.00 0.00 0.00", "P 1.17 -0.66 -1.75", "P 0.04 2.25 -0.13", "P -2.12 -0.65 -0.47", "P 1.18 -0.70 1.82", "B -2.87 0.10 1.21", "B 1.31 -2.58 -1.32", "B 0.06 0.03 3.19", "B -0.91 2.78 1.46", "B 0.03 0.04 -3.32", "B 2.97 0.09 -1.55", "B 1.95 2.77 -0.03", "B -0.92 2.77 -1.79", "B 2.97 0.08 1.73", "B -2.13 -2.60 -0.77", "P -1.89 -0.57 2.82"]}, "in_the_perfect_crystal": {"nearest_atoms": "4 P at 2.21 Å", "ang_off_its_site": 0.0, "host_atoms_that_moved_over_0.3_bonds": 0, "Lowdin_charge_e": 0.34, "moment_added_to_the_cell_muB": 0.0, "relaxation_volume_from_the_cell's_pressure_ang3": 15.9, "atoms": ["Al 0.00 0.00 0.00", "P 1.05 -0.74 1.80", "P 1.05 -0.74 -1.80", "P -2.08 -0.74 0.00", "P 0.00 2.21 0.00", "B 0.01 0.00 3.26", "B 0.01 0.00 -3.26", "B -2.84 0.00 1.63", "B -2.84 0.00 -1.63", "B -0.94 2.68 1.63", "B -0.94 2.68 -1.63", "B 1.89 2.68 0.00", "B -1.89 -2.68 0.00", "B 2.84 0.00 1.64", "B 0.95 -2.68 1.64", "B 2.84 0.00 -1.64", "B 0.95 -2.68 -1.64"]}}, "run_times": ["r²SCAN relaxation of the host alone in the dipole's cell, with a search for lower electronic states, in our DFT code (576 atoms): 23 s on one H100.", "a search of a defect's sites and shapes, with the learned potential PET-MAD, 2 runs (576 atoms): 288 to 393 s each on 16 vCPUs (AMD EPYC 9755).", "r²SCAN relaxation of the defect in the dipole's cell, with a search for lower electronic states, in our DFT code, 24 runs (576 atoms): 18 to 51 s each on one H100.", "relaxations with a learned potential, and not DFT, 7 runs (576 atoms): 2 to 8 s each on one shared H100.", "r²SCAN relaxation of the host after the guest has left, in the dipole's cell, with a search for lower electronic states, in our DFT code, 4 runs (576 atoms): 20 to 22 s each on one H100.", "HSE06 single point of the defect in the dipole's cell, with a search for lower electronic states, in our DFT code, 2 runs (576 atoms): 32 to 33 s each on one H100.", "HSE06 single point of the host alone in the dipole's cell, with a search for lower electronic states, in our DFT code (576 atoms): 33 s on one H100.", "r²SCAN relaxation of carriers that the clean core traps, in the dipole's cell, with a search for lower electronic states, in our DFT code, 2 runs (576 atoms): 20 to 26 s each on one H100.", "HSE06 single point of carriers that the clean core traps, in the dipole's cell, with a search for lower electronic states, in our DFT code (576 atoms): 36 s on one H100.", "dielectric-dependent r²SCAN hybrid single point of the defect in the dipole's cell, with a search for lower electronic states, in our DFT code (576 atoms): 39 s on one H100.", "dielectric-dependent r²SCAN hybrid single point of the host alone in the dipole's cell, with a search for lower electronic states, in our DFT code (576 atoms): 44 s on one H100.", "r²SCAN relaxation of the host alone in the perfect supercell, with a search for lower electronic states, in our DFT code (576 atoms): 20 s on one H100.", "r²SCAN relaxation of the defect in the perfect supercell, with a search for lower electronic states, in our DFT code, 3 runs (576 atoms): 20 to 60 s each on one H100.", "HSE06 single point of the defect in the perfect supercell, with a search for lower electronic states, in our DFT code (576 atoms): 33 s on one H100.", "HSE06 single point of the host alone in the perfect supercell, with a search for lower electronic states, in our DFT code (576 atoms): 32 s on one H100.", "dielectric-dependent r²SCAN hybrid single point of the defect in the perfect supercell, with a search for lower electronic states, in our DFT code (576 atoms): 40 s on one H100.", "dielectric-dependent r²SCAN hybrid single point of the host alone in the perfect supercell, with a search for lower electronic states, in our DFT code (576 atoms): 41 s on one H100."]}